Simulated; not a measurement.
{"step": "MoBr* → Mo* + Br*", "covered_by": "Si*, 9 in the cell, or 7.3 a nm²", "face": "tetragonal MoSi₂(112)", "about": "Part of a network of reactions for the thermal atomic layer deposition of MoSi2 on itself. The slab was cut from the crystal at rev-vdW-DF2's lattice (a = 3.215, c = 7.867 Å), and is 8.3 Å thick, with its lowest 57% of atoms held and Si outermost. In rev-vdW-DF2 it had the lowest surface energy of 19 endings of 9 low-index faces that aren't polar, each in its smallest cell, at chemical potentials midway between those of the film's equilibria with its two neighbouring solids. In rev-vdW-DF2's tests of this slab with Cl, CO and an adatom, a finer k-mesh than the energies' moved an energy of adsorption by up to 0.02 eV (1.8%), a wider cell (where the site was the same) by 0.03 eV (2.3%), and more held layers by 0.09 eV (7.4%), where the percentages are of those energies' mean size. Its outer atoms shift off their symmetric places, in patterns that lie within 0.02 eV a cell of one another. The film is taken to be this form of the crystal, though it may grow in another, or be amorphous.", "method": "Plane-wave PAW DFT in our DFT code. rev-vdW-DF2 made the structures and vibrations, from starts that learned potentials proposed, and r²SCAN+rVV10, optB88-vdW and RPBE are single points on those structures. optB88-vdW is close kin to rev-vdW-DF2, so their agreement shows little. RPBE has no dispersion, so it binds large fragments too weakly, to the slab and to each other. A star marks what is adsorbed. Energies are electronic, with no zero-point energy unless they say so. PET-MAD ran with D3 dispersion. The slab is Mo24Si60, with its lowest 48 atoms held, in a cell of 1.24 nm² by 25 Å, with a dipole correction. Its k-mesh is 2×2 shifted for structures and 3×3 for energies, which are extrapolated from a Gaussian smearing of 0.2 eV. Each energy had a search for lower electronic states. rev-vdW-DF2's also tested for a magnet, and the other methods have spin only where it found one. In a bond or a structure the slab's atoms are marked (s) and the layer's (l), and z is from the slab's highest atom under the layer alone. Atoms count as bonded within 1.22 times the sum of their covalent radii plus 0.1 Å, and hollows of different stacking aren't told apart. Wavenumbers are with the slab held still, so by the reduced mass the stretch of a bond to one of its atoms is too low, by up to about half where that atom is much the lighter. The layer is held still too, so the stretch of a heavy atom's bond to one of its light atoms can be several times too low. The layer serves as the surface. Its atoms stay near their places in the lowest arrangement found in which all touch the slab, and none of the slab's moves by over about 1.8 Å. Each energy is taken against that layer alone. Whatever the equation names is added to the whole layer. Whether such a layer would form, or last at a process's temperature, isn't tested here. Each reactant and product is at its lowest found, in a cell of its own with the whole layer.", "the_layer_alone_in_rev-vdW-DF2": {"copies_by_their_bonds": {"Si to 1 Mo and 3 Si": 4, "Si to 1 Mo and 1 Si": 2, "Si to 1 Mo and 2 Si": 2, "Si to 2 Mo and 5 Si": 1}, "contacts_of_bonding_length_between_copies": {"Si–Si": 6}, "it_rebuilds_the_face": "It moves atoms of the slab by up to about 1.8 Å."}, "search": "The learned potential PET-MAD began 18 scans and 40 guesses with the bonds half made, and refined the lowest. DFT tried 2 of its lowest paths, and a lower one may exist. Moves between sites are taken to be faster than the step.", "known_errors": ["Against 15 barriers of small molecules on Ru, Rh, Ir and NiAl, derived from measurements (three are those of functionals that match molecular beams, one of them RPBE), the mean absolute error was 0.41 eV (46% of the mean size) in rev-vdW-DF2, 0.50 (55%) in r²SCAN+rVV10, 0.35 (39%) in optB88-vdW and 0.16 (18%) in RPBE. On average rev-vdW-DF2 put the 7 from the gas 0.56 eV (77%) too low, the 5 splittings on the surface 0.29 eV (31%) too low and the 3 recombinations 0.28 eV (22%) too high. In rev-vdW-DF2, 29 differences between them of over 0.2 eV (0.87 on average) were 58% off, and 86% had the right sign. So rev-vdW-DF2 missed our pass mark (0.2 eV and 25%, with differences under 50% off and 85% right in sign). RPBE met it. Trends between faces are barely tested. No measured case had a halogen, a precursor or a large ligand, or was on Mo or a silicide.", "In all 26 whole reactions that were checked against tabulated enthalpies (of metal halides, carbonyls and RuO₄), all four methods put the way from the gaseous precursor to the film too far uphill, by a mean 1.6 to 1.9 eV a molecule (47% to 57% of the mean size). Their spread doesn't show this error, and how it's shared among the steps is unknown.", "That check is of clean faces. Among spectators only two values were checked, water's binding among O on Ru and CO's barrier to burning among O on Rh (with 0.44 of a layer, against the measured 0.5), and the mean absolute error was 0.18 eV (20% of the mean size) in rev-vdW-DF2, 0.33 (37%) in r²SCAN+rVV10, 0.18 (21%) in optB88-vdW and 0.27 (30%) in RPBE. These are too few for a pass.", "A lower arrangement may exist. A fragment that is no step's reactant has seldom had such a start.", "Of 161 random states and tops on covered faces, a search twice as long from another seed found one lower by over 0.1 eV for 29 (18%), by 1.12 eV at most, and only a higher one for 25. It found one for 1 of the 2 that had none.", "In 14 random cases with no spin in the narrower cells, VASP's r²SCAN+rVV10 gave the saddles' heights over their two ends within 0.008 eV of this program's on average (1.0% of their mean size), and 0.04 eV at worst."], "outcome": "On the lowest proposed path DFT couldn't converge this step's saddle, so the barrier is only an estimate, which may be too high or too low. The top is no stationary point: DFT relaxed it with its reacting coordinates held where PET-MAD's path was highest, and with springs on any other bond within the adsorbate that was about to part. ", "top_above_the_reactants_eV": {"clean": {"rev-vdW-DF2": 0.91, "r²SCAN+rVV10": 1.0, "optB88-vdW": 0.92, "RPBE": 0.97}}, "top_above_the_products_eV": {"clean": {"rev-vdW-DF2": 0.23, "r²SCAN+rVV10": 0.3, "optB88-vdW": 0.23, "RPBE": 0.29}}, "reaction_energy_eV": {"covered": {"rev-vdW-DF2": 0.1, "r²SCAN+rVV10": -0.1, "optB88-vdW": 0.2, "RPBE": 0.04, "range": "0.30 eV, 273% of their mean size (0.30 eV without RPBE)", "signs": "differ"}, "clean": {"rev-vdW-DF2": 0.69, "r²SCAN+rVV10": 0.7, "optB88-vdW": 0.69, "RPBE": 0.68}}, "in_rev-vdW-DF2": {"apart": {"MoBr*": "Mo to 2 Mo and 6 Si", "Mo*": "Mo to 2 Mo and 7 Si", "Br*": "Br to 1 Si"}, "at_the_top": {"bonds_to_the_slab_Å": {"Mo1–Si(s)": [2.53, 2.54, 2.54, 2.55, 2.56], "Mo1–Si(l)": [2.63, 2.64], "Mo1–Mo(s)": [3.23, 3.23], "Br2–Si(l)": [2.75]}, "own_bonds_Å": {"Mo1–Br2": 2.68}, "bader_charge_e": -0.15, "bader_charges_e": {"Mo1": 0.31, "Br2": -0.46}, "work_function_eV": {"the_layer_alone": 4.69, "with_it": 4.75}, "wavenumbers_cm-1": "49 69 118 191 198 215", "structure_Å": "Mo1 0.00 0.00 0.15; Br2 -1.33 -1.13 2.19; Si(s) 0.08 0.07 -2.39; Mo(s) -0.75 2.52 -1.73; Mo(s) 2.53 -0.71 -1.73; Si(s) -1.52 -1.57 -1.12; Si(s) 1.60 1.64 -0.98; Si(s) -2.30 0.84 -0.55; Si(s) 0.82 -2.34 -0.46; Si(l) 2.28 -1.03 0.97; Si(l) -1.14 2.21 1.04; Si(l) -3.49 -1.92 0.68"}}, "notes_on_the_results": {"doubts": ["Br* moves an atom of the slab or the layer by 1.0 Å, so it doesn't simply lie on the face as that was cut."]}, "run_times": ["a search for a fragment's layers with the learned potential PET-MAD (113 atoms): 2,237 s on 16 vCPUs (AMD EPYC).", "anneals by molecular dynamics, and relaxations with a learned potential, and not DFT (93 atoms): 83 s on one shared H100.", "relaxations with a learned potential, and not DFT (93 atoms): 1 s on one shared H100.", "rev-vdW-DF2 relaxation of a slab in our DFT code, 5 runs (93 atoms): 57 to 358 s each on 16 vCPUs (AMD EPYC, Intel Xeon).", "rev-vdW-DF2 single point on a slab in our DFT code, with a search for lower electronic states, 3 runs (93 to 95 atoms): 21 to 251 s each on 16 vCPUs (AMD EPYC).", "a search for a fragment's poses with the learned potential PET-MAD (95 atoms): 394 s on 16 vCPUs (Intel Xeon).", "a search for a step's saddles with the learned potential PET-MAD (95 atoms): 1,340 s on 16 vCPUs (Intel Xeon).", "rev-vdW-DF2 search for a saddle and its ends in our DFT code, with the learned potential PET-MAD choosing the steps (95 atoms): 1,987 s on 16 vCPUs (AMD EPYC).", "r²SCAN+rVV10 single point on a slab in our DFT code, with a search for lower electronic states, 2 runs (93 to 95 atoms): 89 to 121 s each on 16 vCPUs (AMD EPYC).", "optB88-vdW single point on a slab in our DFT code, with a search for lower electronic states, 2 runs (93 to 95 atoms): 38 to 40 s each on 16 vCPUs (AMD EPYC).", "RPBE single point on a slab in our DFT code, with a search for lower electronic states, 2 runs (93 to 95 atoms): 24 to 93 s each on 16 vCPUs (AMD EPYC, Intel Xeon).", "rev-vdW-DF2 force constants of an adsorbate by finite differences in our DFT code (95 atoms): 398 s on 16 vCPUs (Intel Xeon)."]}